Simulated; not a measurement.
{"formula": "Na(O2)4", "space_group": "R-3m", "property": "relaxed structure and formation energy", "method": {"name": "r²SCAN", "program": "dft", "known_error": "On oxides and halides in our tests, it missed measured formation enthalpies by 0.07 eV per atom and volumes by 1% on average. Its competing phases and elements may have used any of our builds. Put on one zero, their energies agreed within 0.13 meV per atom in nine of ten, but about one magnetic run in fifty ended in another state."}, "notes": ["The hull is built from a list of measured and predicted phases of these elements, in the same method. Most of those were relaxed by a learned potential and then loosely by DFT, which in a few left the potential's cell as it was.", "A label such as O1 counts that element's sites, in the structure's order.", "The formation energy is relative to bcc Na and O₂ molecules.", "r²SCAN can give a metal moments that are too large, or that the real one lacks, and can choose the wrong order."], "caution": "Some of these results are doubtful; see the notes after them.", "structure": {"cell": {"a": 5.926, "c": 13.316}, "sites": [["Na", "3a", 0, 0, 0], ["O", "6c", 0, 0, 0.4548], ["O", "18h", 0.162, 0.838, 0.787]], "relaxed_in": "r²SCAN", "before_relaxation": {"source": "a guess, made by putting other elements into another crystal's structure, and relaxing or resizing it with learned potentials", "space_group": "C2", "cell": {"a": 8.488, "b": 6.232, "c": 5.562, "beta": 128.17}, "sites": [["Na", "2a", 0, 0, 0], ["O", "4c", 0.0544, 0.5415, 0.6388], ["O", "4c", 0.067, 0.0389, 0.6385], ["O", "4c", 0.113, 0.3003, 0.3435], ["O", "4c", 0.231, 0.2804, 0.623]]}}, "values": {"formation_energy_eV_per_atom": -0.285, "energy_above_hull_meV_per_atom": 19, "cohesive_energy_eV_per_atom": 2.93, "band_gap_eV": 0.0, "states_at_fermi_level_per_eV_per_atom": 0.04, "unenhanced_sommerfeld_coefficient_mJ_per_K2_per_mol_of_atoms": 0.09, "density_g_per_cm3": 1.86, "volume_Å3_per_atom": 15.0, "magnetic_order": "ferrimagnetic", "kind_of_order_is_decided_in_this_method": false, "net_moment_μB_per_formula_unit": 3.0, "dimensions_of_bonding": 3, "is_polar": false, "nearest_neighbours_Å": {"O–O": 1.2, "Na–O": 2.38}, "neighbours": {"Na": "6 O at 2.38 Å [NaO₆ octahedron, angles 80 to 100°]", "O1": "1 O at 1.20 Å", "O2": "1 O at 1.24 Å and 1 Na at 2.38 Å"}, "lowest_mixture_of_other_formulas": [{"formula": "O2", "space_group": "C2/m", "share_of_atoms": 0.667, "formation_energy_eV_per_atom": -0.028, "structure_is_from": "the Materials Project"}, {"formula": "NaO2", "space_group": "Pnnm", "share_of_atoms": 0.333, "formation_energy_eV_per_atom": -0.856, "structure_is_from": "the Materials Project"}], "energy_above_that_mixture_meV_per_atom": 19}, "notes_on_the_results": {"notes": ["DFT reaches this structure both by itself and after a learned potential has taken the relaxation's first steps. No distortion of lower symmetry was looked for, except any that an order of spins or orbitals brings, so the crystal may be unstable against one.", "The states at the Fermi level are averaged over about 0.1 eV. Its bands overlap so little that this average may be what gives it most of them, so they and the Sommerfeld coefficient are only rough.", "The crystal's relaxation began in space group C2 with 9 atoms in the primitive cell, and ended within 0.03 Å of the higher symmetry of space group R-3m.", "Learned potentials relaxed some other structures of this formula and put them higher, and DFT didn't calculate them, so one may still be lower.", "The magnetic order is undecided, since the lowest states are too close to rank with confidence.", "Any gap is under 0.05 eV, as the valence and conduction bands touch or nearly do. They are at most 0.02 eV apart. The crystal's O₂ or O₃ groups have unpaired electrons, which r²SCAN spreads into a band. The superoxides of K, Rb and Cs are really insulators (Kováčik et al., 2012, arXiv:1206.1423), and this crystal may well be one too."]}, "run_times": {"relaxation_and_ground_state": ["The learned potential PET-MAD, first guess at the structure, which DFT may not use (9 atoms): 12 s on 4 vCPUs (AMD EPYC).", "r²SCAN single point, 13 runs (9 atoms): from 10 s (144 k-points, light settings) to 34 s (180 k-points, spin-polarised, light settings) on 4 vCPUs (Intel Xeon), summing to 5.3 min.", "r²SCAN single point, 6 runs (spin-polarised, light settings): from 5 s (9 atoms, 144 k-points) to 14 s (18 atoms, 72 k-points) on 16 vCPUs (Intel Xeon), summing to 54 s.", "r²SCAN relaxation, 9 runs (spin-polarised): from 12 s (9 atoms, 5×5×5 k-mesh, 12 steps) to 73 s (9 atoms, 300 k-points, 9 steps) on 16 vCPUs, summing to 5.4 min.", "r²SCAN single point (18 atoms, 96 k-points, spin-polarised, light settings): 61 s on 16 vCPUs (Intel Xeon).", "r²SCAN single point with band energies, 6 runs (9 atoms, 384 k-points, spin-polarised): from 12 s (bands at 27 k-points) to 43 s (bands at 45 k-points) on 16 vCPUs (Intel Xeon), summing to 2.4 min.", "Together these used 3.0 vCPU-hours."]}}